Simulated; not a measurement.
{"property": "capture of carriers at a defect's level", "host": "quartz-type GeO₂", "formula": "GeO2", "space_group": "P3_121", "defect": "B on a site of Ge", "symbol": "B_Ge", "level": "(+1/0)", "method": "Every value is calculated by DFT, and not measured, in our plane-wave PAW DFT code. Each is under its method's name: the screened hybrid HSE06; DD-r²SCAN, which is r²SCAN with a share of 1/ε∞ = 0.339 of unscreened exact exchange; the middle-range hybrid HISS; or plain r²SCAN, whose gap is too narrow. The cell has 126 sites, on r²SCAN's lattice, with one mean-value k-point and smooth cutoffs centred on 510 eV (HSE06 and HISS) and 540 eV (DD-r²SCAN and r²SCAN). Each charge's start came from a search of many sites, shapes and spins in r²SCAN and HSE06, on an earlier build. HSE06 relaxed those starts. To find two states that a downhill path joins, one charge's structure is then given the other charge and relaxed. Each method relaxed both states at those spins, and followed each along the line through the minima, with closed shells kept unpolarised. Lower electronic states were searched for at both minima's structures, and not at the other points. The points take a looser SCF tolerance than the default, which moved a test's energy by under 0.2 meV. Where the carrier leaves its orbital on the defect, the difference of the two curves is extended as a straight line. Levels have Kumagai and Oba's correction (Phys. Rev. B 89, 195205), and count from that method's own band edges. The ions beyond the cell are added, as a second vibration that a point charge displaces, to the relaxation energies, Huang–Rhys factors, light, barriers and cross-sections. Cross-sections follow Alkauskas, Yan and Van de Walle (Phys. Rev. B 90, 075202), on each method's anharmonic curves. All take HSE06's electron–phonon coupling with the bands within 26 meV of the edge, uncorrected for the cell's charge, and a point charge's Sommerfeld factor at HSE06's harmonic mean mass. That analysis is by our own code. There is no spin–orbit coupling, dispersion term, vibrational entropy or narrowing of the gap by vibrations.", "lab_check": {"result": "This kind missed most of the marks that were set before it was compared with measurements. Only its levels passed. The figures are HSE06's, mostly for Si, Ge and GaN, and no gate oxide or silicon nitride was checked.", "levels": "Passed in HSE06 and DD-r²SCAN, and missed in the other two. 55 of 57 were found, and missed by 0.13 eV on average (10% of the gap), and by up to 0.67. DD-r²SCAN's missed by 0.13, HISS's by 0.18 and r²SCAN's by 0.28. Differences within a host missed by 0.14 eV, which is 90% of their mean size, though those over 0.2 eV had the right sign in 93% of pairs. The only three in oxides (Ga₂O₃ and ZnO) were all about 0.4 eV too shallow (34 to 71% of their depth). HSE06's gaps of GaN and AlN are 8% too narrow, and the other hybrids' 5 to 16% too wide. Oxides' gaps may be further off.", "relaxation_energies": "Missed. 20 were too large by 0.17 eV on average (53% of the measured mean), as an offset and not a factor, and the other hybrids' were larger still. In GaN about 0.07 eV of that comes from how the measured ones are defined. Changes within a host were good to 28%, and those over 0.1 eV had the right sign in 96% of pairs. Ten phonon energies were 37% too low, largely as they leave out the ions beyond the cell.", "light": "Missed. All 16 energies were too low, by 0.45 eV on average (17%; DD-r²SCAN's missed by 12% and HISS's by 11%) and by up to 1.3 in ZnO, though changes over 0.2 eV within a host all had the right sign. Ten widths in GaN were within 11% on average, but their order was unreliable.", "cross_sections": "Missed badly. 30 of 44 got a value. The 16 that release under three times their relaxation energy were off by a median factor of 10, and by up to 10⁵. The other 14 were off by a median factor of about 6,000, and by up to 10¹⁰ or more, nearly all too low, as were all 7 at attractive centres.", "barriers": "Missed. The cross-sections' own had a value for only 11, which missed by 0.02 eV on average, or as much as their size. Of the 16 classical barriers on the curves, 8 were under 0.1 eV, and the rest were 0.12 to 2.3 eV. So a high barrier or a small cross-section here doesn't show that the real capture is slow."}, "known_error": "A random sample, of 69 levels of 25 defects, was repeated in HSE06 in a cell about twice as large, at one k-point. In gaps over 2 eV the levels moved by 0.3% of the gap on average, the relaxation energies by 1.5% of their mean and the barriers by 5% of theirs. In narrower gaps those were 1.3%, 7% and 27%, the last mostly in a few cases. Cross-sections typically moved under twofold, but at worst by over 10⁵ (in Ge). By the later, fuller set of those repeats, about one in nine distances between the minima, and one in seven Huang–Rhys factors, moved by 10% or more. Searching 26 crossings in all coordinates changed their barriers by about 20% of their mean, and lowered 5 by over 0.1 eV. In a small cell, VASP's HSE06 repeated 172 sums of the two relaxation energies to 0.3% of their mean in the wider gaps, and to 0.5% in the narrower. In one more it ended in another electronic state, and was 55% higher. A barrier that rests on an extended curve is rough. Searching 61 defects again, with three times the random moves, found a lower state at 7 of their 183 stable charges (4%).", "definitions": "Q is the mass-weighted distance along the straight line from the higher charge's minimum (x = 0) to the lower's (x = 1). A charge's relaxation energy is its energy at the other's structure above its own minimum. Its phonon energy is from the cell's curvature along Q about that minimum, and its Huang–Rhys factor counts the phonons in its relaxation. A barrier on the curves is the least classical energy at which the two states meet, with the carrier at its band's edge. Tunnelling or a crossing off the line can make a real activation energy far lower, and a repulsive centre's field adds to it. Marcus's is (released − λ)²/4λ, for the mean relaxation energy λ, where the two are within twofold. A capture is inverted if it releases more than the final charge's relaxation energy. Light's energies are vertical ones, between the level and that band's edge. They're given where they lie in the gap and both charges keep the carrier on the defect, and don't show that it glows. A width is at half height, for a Gaussian. It takes one vibration along the line for all those in the cell, and so is narrower than they would give wherever soft and stiff ones both take part. A cross-section is for direct capture by many phonons alone, into one final structure, and is the coefficient over √(3kT/m), with the density-of-states mass. It leaves out capture through excited or hydrogen-like states, other vibrations, Auger capture and light, so a real one can be far larger. The carrier is taken to be in its band, though many oxides trap holes by themselves. A host's atom between the sites, with an empty site beside it, has sometimes just swung aside by about 1 Å, with its bonds whole. A small v is a vacancy.", "notes_with_values_in_HSE06_unless_they_name_another_method": ["Some of these results are doubtful; see the notes after them."], "band_gap_eV": {"HSE06": 5.58, "DD-r²SCAN": 7.82, "HISS": 6.91, "r²SCAN": 4.22}, "level_above_valence_band_eV": {"HSE06": 0.31, "DD-r²SCAN": 1.51, "HISS": 0.86, "r²SCAN": -0.12}, "distance_between_the_minima_u½Å": {"HSE06": 2.67, "DD-r²SCAN": 2.96, "HISS": 2.97, "r²SCAN": 1.12}, "longest_move_of_an_atom_Å": {"HSE06": 0.18, "DD-r²SCAN": 0.23, "HISS": 0.24, "r²SCAN": 0.06}, "part_of_each_relaxation_energy_from_ions_beyond_the_cell_eV": 0.29, "states": [{"charge": 1, "net_spin_μB": 2, "structure_in_HSE06": "One B lies 0.55 Å from a 4-fold site of Ge, with 3 O at 1.33 to 1.42 Å.", "relaxation_is_a_rough_one_from_an_extended_curve_in": "HSE06, HISS and r²SCAN", "relaxation_energy_eV": {"HSE06": 1.03, "DD-r²SCAN": 1.34, "HISS": 1.38, "r²SCAN": 0.35}, "phonon_energy_meV": {"HSE06": 29, "DD-r²SCAN": 31, "HISS": 30, "r²SCAN": 17}, "Huang_Rhys_factor": {"HSE06": 29.0, "DD-r²SCAN": 38.0, "HISS": 39.0, "r²SCAN": 6.6}}, {"charge": 0, "net_spin_μB": 1, "structure_in_HSE06": "One B lies 0.65 Å from a 4-fold site of Ge, with 3 O at 1.37 to 1.38 Å.", "relaxation_energy_eV": {"HSE06": 1.42, "DD-r²SCAN": 1.75, "HISS": 1.76, "r²SCAN": 0.4}, "phonon_energy_meV": {"HSE06": 39, "DD-r²SCAN": 42, "HISS": 42, "r²SCAN": 27}, "Huang_Rhys_factor": {"HSE06": 32.0, "DD-r²SCAN": 38.0, "HISS": 38.0, "r²SCAN": 7.3}}], "electron_capture": {"reaction": "B_Ge(+1) + e⁻ → B_Ge(0)", "centre": "attractive", "energy_released_eV": {"HSE06": 5.27, "DD-r²SCAN": 6.32, "HISS": 6.05, "r²SCAN": 4.34}, "barrier_rests_on_an_extended_curve_in": "HSE06, DD-r²SCAN, HISS and r²SCAN", "barrier_on_the_curves_eV": {"DD-r²SCAN": "over 2.5", "r²SCAN": "over 2.5"}, "Marcus's_barrier_eV": {"HSE06": "over 2.5", "DD-r²SCAN": "over 2.5", "HISS": "over 2.5", "r²SCAN": "over 2.5"}, "emitted_light_eV": {"HSE06": 3.85, "DD-r²SCAN": 4.56, "HISS": 4.29, "r²SCAN": 3.94}, "its_width_at_0_K_eV": {"HSE06": 0.62, "DD-r²SCAN": 0.66, "HISS": 0.66, "r²SCAN": 0.41}, "absorbed_light_that_frees_the_carrier_eV": {"DD-r²SCAN": 7.66}, "doubts_on_the_cross_section": "In HSE06 the capture releases over three times its relaxation energy, where one vibration gives far too little, and other routes usually take over. An attractive centre often captures much faster through its hydrogen-like states.", "direct_multiphonon_cross_section_at_300_K_cm²": {"HSE06": "under 1e-24", "DD-r²SCAN": "under 1e-24", "HISS": "under 1e-24", "r²SCAN": "under 1e-24"}, "in_HSE06": {"coupling_eV_per_u½Å": 0.0087, "coupling_taken_at": "B_Ge(+1)", "Sommerfeld_factor_at_300_K": 18.0}}, "hole_capture": {"reaction": "B_Ge(0) + h⁺ → B_Ge(+1)", "centre": "neutral", "energy_released_eV": {"HSE06": 0.31, "DD-r²SCAN": 1.51, "HISS": 0.86, "r²SCAN": -0.12}, "barrier_rests_on_an_extended_curve_in": "HSE06, DD-r²SCAN, HISS and r²SCAN", "barrier_on_the_curves_eV": {"DD-r²SCAN": 0.0, "HISS": 0.06}, "Marcus's_barrier_eV": {"HSE06": 0.17, "DD-r²SCAN": 0.0, "HISS": 0.08, "r²SCAN": 0.16}, "emitted_light_eV": {"DD-r²SCAN": 0.16}, "absorbed_light_that_frees_the_carrier_eV": {"HSE06": 1.73, "DD-r²SCAN": 3.26, "HISS": 2.62, "r²SCAN": 0.28}, "doubts_on_the_cross_section": "A value over 4.2e-15 cm² passes what s-wave scattering allows at 300 K, so it only shows that the capture is very fast.", "direct_multiphonon_cross_section_at_300_K_cm²": {"HSE06": 1.1e-16, "DD-r²SCAN": 2.1e-14, "HISS": 2.7e-15, "r²SCAN": 5.7e-18}, "its_range_among_the_hybrids_in_decades": 2.3, "in_HSE06": {"coupling_eV_per_u½Å": 0.02, "coupling_taken_at": "B_Ge(+1)", "Sommerfeld_factor_at_300_K": 1.0, "coefficient_at_300_K_cm³_per_s": 4.1e-10, "cross_section_cm²": {"150 K": 2.3e-17, "450 K": 2.8e-16}, "its_activation_energy_near_300_K_eV": 0.06}}, "agreement_between_methods": {"the_level_lies": {"in the gap's lower half": "HSE06, DD-r²SCAN and HISS", "outside the gap": "r²SCAN"}, "the_lower_barrier_on_the_curves_is": {"the hole's": "HSE06, DD-r²SCAN, HISS and r²SCAN"}, "the_electron's_capture_is": {"inverted": "HSE06, DD-r²SCAN, HISS and r²SCAN"}, "the_hole's_capture_is": {"not inverted": "HSE06, HISS and r²SCAN", "inverted": "DD-r²SCAN"}, "range_of_λ_among_the_hybrids_as_percent_of_its_mean": 24}, "atoms_in_HSE06": {"orbital_that_takes_the_carrier": "By Löwdin's projections at x = 0.5 and one k-point, which can make like atoms differ, it has 52% on O3 (mostly p), 22% on O2 (mostly p) and 6% on O1 (mostly p), and 3% on the half of the atoms that is furthest from the defect.", "bonds_and_near_distances_that_change_most_Å_from_+1_to_0": ["Ge3–O3 1.909 → 1.732", "O2–O3 2.30 → 2.44", "O3–B1 1.423 → 1.370", "O2–Ge2 1.791 → 1.742", "O1–B1 1.331 → 1.375", "Ge1–O1 1.779 → 1.745", "Ge3–O4 1.706 → 1.739"], "columns": "atom | place at x = 0, in Å from the defect's middle | move to x = 1, in Å | moments at x = 0 and 1, in μB | Bader charges likewise", "nearest_atoms": ["O1 | 1.32 0.00 0.16 | -0.01 -0.06 -0.01 | 0.03 0.00 | -1.46 -1.45", "O2 | -0.92 0.70 0.70 | 0.10 0.01 0.10 | 0.24 0.01 | -1.33 -1.46", "O3 | -0.61 -1.01 -0.80 | 0.04 -0.10 0.01 | 0.67 0.00 | -0.97 -1.48", "Ge1 | 2.35 0.71 1.43 | -0.07 -0.03 -0.03 | 0.00 0.00 | 2.61 2.60", "Ge2 | -2.56 0.64 1.42 | 0.10 0.00 -0.02 | 0.01 0.00 | 2.61 2.60", "Ge3 | -1.64 -1.57 -2.31 | 0.11 0.05 0.13 | 0.01 0.00 | 2.59 2.62", "O4 | -2.62 -2.81 -1.67 | 0.05 -0.03 -0.06 | 0.00 0.00 | -1.29 -1.30"]}, "curves_in_HSE06": {"columns": "x | Q in u½Å | the cell's energy in eV above its own minimum, of B_Ge(+1) | of B_Ge(0). Brackets mark a point that the curve leaves out, as one charge's electrons are changing their state there or before it, and a dash one that wasn't obtained.", "points": ["-1.92 | -5.13 | 2.587 | –", "-1.39 | -3.72 | 1.391 | (4.699)", "-0.91 | -2.42 | 0.596 | (3.503)", "-0.45 | -1.21 | 0.149 | 2.218", "0.00 | 0.00 | 0.000 | 1.124", "0.25 | 0.67 | 0.044 | 0.655", "0.50 | 1.34 | 0.164 | 0.302", "0.75 | 2.00 | (0.310) | 0.078", "1.00 | 2.67 | (0.433) | 0.000", "1.34 | 3.57 | (0.640) | 0.155", "1.66 | 4.43 | – | 0.617", "1.98 | 5.28 | – | 1.417", "2.30 | 6.14 | – | 2.619"]}, "host_crystal": {"primitive_cell_Å": ["4.9873 0.0000 0.0000", "-2.4936 4.3191 0.0000", "0.0000 0.0000 5.6746"], "supercell_matrix": [[0, 1, -2], [2, -1, 0], [-3, -2, 0]], "nearest_image_Å": 12.4, "means_over_directions_in_r²SCAN": {"optical_permittivity": 2.95, "static_permittivity": 5.92, "mean_longitudinal_optical_phonon_meV": 88}, "masses_of_one_band_and_valley_in_HSE06": {"electron": {"density_of_states": 0.41, "harmonic_mean": 0.41}, "hole": {"density_of_states": 10.0, "harmonic_mean": 4.3}}}, "notes_on_the_results": {"notes_with_values_in_HSE06_unless_they_name_another_method": ["This B_Ge(+1) lies 0.13 eV above the lowest that was found at that charge, and so is metastable. The level between the two charges' lowest states is at 0.45 eV from the valence band's edge.", "The search for starts, in HSE06 or r²SCAN, met a state well under its own lowest B_Ge(+1), at this charge or another, in which the host had rearranged further or another defect had formed. That state wasn't taken as a start.", "In DD-r²SCAN the carrier changes its orbital on the defect between the minima. The curves keep to one orbital, so barriers beyond that change are less sure.", "In r²SCAN the level lies outside the gap, so one of the two charges would give up its carrier to a band.", "In r²SCAN part of the carrier's orbital lies far from the defect's middle, so its values may depend on the cell's size."]}, "run_times": ["HSE06 relaxation and search for lower electronic states in our DFT code, 4 runs (126 atoms): 33 to 51 s each on one H100.", "HSE06 in our DFT code: both charges' relaxations, the points of both curves, and the searches for lower electronic states (126 atoms): 251 s on one H100.", "HSE06 relaxation of the perfect supercell, and band edges in the primitive cell, in our DFT code (126 atoms): 12 s on one H100.", "HSE06 electron–phonon couplings with the band edges in our DFT code (126 atoms): 99 s on one H100.", "DD-r²SCAN in our DFT code: both charges' relaxations, the points of both curves, and the searches for lower electronic states (126 atoms): 440 s on one H100.", "DD-r²SCAN relaxation of the perfect supercell, and band edges in the primitive cell, in our DFT code (126 atoms): 15 s on one H100.", "HISS in our DFT code: both charges' relaxations, the points of both curves, and the searches for lower electronic states (126 atoms): 373 s on one H100.", "HISS relaxation of the perfect supercell, and band edges in the primitive cell, in our DFT code (126 atoms): 29 s on one H100.", "r²SCAN in our DFT code: both charges' relaxations, the points of both curves, and the searches for lower electronic states (126 atoms): 1,371 s on 32 vCPUs (AMD EPYC 9755).", "r²SCAN relaxation of the perfect supercell, and band edges in the primitive cell, in our DFT code (126 atoms): 13 s on 32 vCPUs (AMD EPYC)."]}